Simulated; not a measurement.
{"property": "formation energy and charge levels of a defect in a 2D semiconductor or insulator", "host": "monolayer WS₂ (2H)", "formula": "WS2", "defect": "Ni on a site of W", "symbol": "Ni_W", "series": ["Atoms on a site of W, in monolayer WS₂, with what is put in changing", "Monolayers with Ni on the site of a cation, with the host changing", "Ni_W in monolayer WS₂, with the biaxial strain changing"], "method": "Plane-wave PAW DFT in our DFT code, on a free-standing monolayer that repeats only in its plane, with no symmetry and no vibrations. r²SCAN+rVV10 made 97 rough relaxations in a cell of 48 sites at one k-point, from different sites, remade bonds, random moves and net spins, and from the lowest neutral shapes among 120 relaxations in the learned potential PET-MAD and in another. r²SCAN+rVV10 relaxed the lowest few at each charge in the main cell of 108 sites at Γ, and HSE06, which has no dispersion here, relaxed the lowest few of those, and each charge's shape at the next. r²SCAN+rVV10 also tried HSE06's lowest. rev-vdW-DF2 relaxed only r²SCAN+rVV10's lowest, or failing that HSE06's. Each of these three functionals has its own lattice, which is held. Forces were brought under 0.025 eV/Å. The charges from −2 to +2 were tried. The screened hybrid is a single point on HSE06's structure. It is r²SCAN with a share of exact exchange that follows the sheet's calculated screening, from 7% at short range to 100% at long range. Spin–orbit coupling is only in the values that name it, which are single points with any moment along the normal. Each listed charge's lowest state in the main cell was tested by our DFT code's search for lower electronic states. A charged cell is corrected to a lone defect by our own form of the dielectric-slab correction (after Komsa and others, Phys. Rev. X 4, 031044), with r²SCAN+rVV10's static polarisabilities and the far atoms' potentials.", "lab_check_and_known_error": "This kind missed its lab check for levels, sites and ionisation energies, and passed it for the type of doping. The levels were measured by tunnelling in Mo and W dichalcogenides on substrates, while these sheets are free, and are themselves uncertain by 0.1 to 0.35 eV. With spin–orbit shifts added, HSE06's one-electron levels missed 21 measured depths by 0.30 eV on average (14% of the gap, against a mark of 10%), mostly by being shallower, and ordered 87% of clearly different pairs rightly. Its charge transition levels missed 12 by 0.29 eV (15%), the screened hybrid's by 0.27 (14%), and both ordered only 55% rightly. HSE06 had the measured type of doping in 24 of 26 cases, and the site, shape or spin in 10 of 14, some of them measured on thicker crystals, and two hosts' ionisation energies missed by 3% on average. Before doubtful measurements were set aside those were 25 of 29, 10 of 15 and, for three hosts, 6%. No formation energy was checked against a measurement. In r²SCAN+rVV10, and mostly in Mo and W dichalcogenides, a cell about twice as large moved formation energies and levels by 0.02 eV on average (under 1% of the mean energy or gap), though a shallow carrier's can move by 0.2. In that functional VASP repeated 49 formation energies to 0.02 eV on average (0.7% of their mean size), and 99 levels to under 0.01 eV (0.3% of the gap). In 59 cases from across this kind, a search with three times the starts found an HSE06 state that was over 0.1 eV lower (4% of a typical gap) at 10 of 195 charges, by up to 0.85 eV, though at none in a Mo or W dichalcogenide.", "definitions": "A defect counts as named while its guests stay near their sites and no other atom leaves its own by most of a bond. Other defects of the same atoms, such as swaps, weren't searched in full. Charge transition levels are thermodynamic, between the lowest shapes and spins found at each charge, and include the weakly screened energy of charging a sheet in vacuum. Of the band gaps, only the screened hybrid's and G₀W₀'s have that energy too, so a level just beyond another method's edge (a negative depth) can be inside a free sheet's gap. The screened hybrid's depths can be a few tenths of an eV too large, as its gap is mostly wider than G₀W₀'s and lacks spin–orbit coupling. A substrate or a dielectric would narrow the gap, and make donors and acceptors shallower. A carrier spreads over the cell if its mean weight on the outer half of the atoms is over 60% of that on all. A charge that is only such a carrier isn't counted, and a method that doesn't hold a charge has no value for its levels. A defect that is positive at mid-gap acts as a donor, and one that is negative as an acceptor, while a neutral one may still be a deep trap. There two charges are given where a level lies within 0.1 eV, and a neutral defect's spread carrier counts as given up. The screening length is 2π times the in-plane polarisability. One-electron levels are Kohn–Sham eigenvalues above that method's valence band, aligned by the far atoms with no charge correction. They're among the ten bands on either side of the last filled one, less those that spread over the cell. Without spin or spin–orbit coupling each holds two electrons. HSE06's solid reservoirs have r²SCAN+rVV10's cells, which are scaled to its own minimum unless they hold layers, chains or molecules. In a limit that is rich in one of the host's elements, the monolayer sets the other's, and no further compound is considered. A method in which the monolayer is unstable against its elements has no such limits. Heights count from the bent sheet, and nearest atoms are in Å from the defect's middle, with z along the normal. Moments are Hirshfeld's. A small v is a vacancy.", "notes": ["The functionals differ over magnetic metals, and HSE06 suits them least, so formation energies from metallic Ni are less sure, though the levels don't rest on that. In HSE06, r²SCAN+rVV10 and rev-vdW-DF2 that metal has 0.9, 0.7 and 0.6 μB, and a cohesion of 3.4, 4.8 and 4.9 eV an atom.", "Ni_W(+1) is counted, in r²SCAN+rVV10 and the runs that start from it, with a net spin of 1 μB and another shape. There: One Ni lies 0.23 Å along the normal and 0.52 Å sideways from a site of W, with 5 S at 2.21 (×2), 2.23 (×2) and 2.45 Å and 4 W at 2.80 (×2), 3.24 and 3.28 Å. From it, that site's other neighbours are 1 S at 3.27 Å.", "Ni_W(+1) has another spin within 0.05 eV in HSE06, so its spin is undecided.", "Ni_W(0) is counted, in r²SCAN+rVV10 and the runs that start from it, with a net spin of 0 μB and another shape. There: One Ni lies 0.22 Å along the normal and 0.56 Å sideways from a site of W, with 5 S at 2.21 (×4) and 2.44 Å and 4 W at 2.77 (×2) and 3.28 (×2) Å. From it, that site's other neighbours are 1 S at 3.27 Å.", "Ni_W(0) has another spin within 0.05 eV in HSE06, so its spin is undecided.", "Ni_W(-1) is counted, in r²SCAN+rVV10 and the runs that start from it, with a net spin of 1 μB and another shape. There: One Ni lies 0.23 Å along the normal and 0.58 Å sideways from a site of W, with 5 S at 2.21 (×4) and 2.42 Å and 4 W at 2.75 (×2), 3.30 and 3.32 Å. From it, that site's other neighbours are 1 S at 3.26 Å.", "Ni_W(-2) is counted, in r²SCAN+rVV10 and the runs that start from it, with a net spin of 0 μB and another shape. There: One Ni lies 0.25 Å along the normal and 0.58 Å sideways from a site of W, with 5 S at 2.20 (×4) and 2.36 Å and 4 W at 2.75 (×2) and 3.33 (×2) Å. From it, that site's other neighbours are 1 S at 3.25 Å.", "In HSE06 the level to the charge +2 lies well inside the valence band, and isn't listed.", "In the screened hybrid the charge -2 is stable over less than 0.15 eV, which is within the method's error."], "host_values": {"lattice_constants_Å": {"HSE06": [3.159], "r²SCAN+rVV10": [3.17], "rev-vdW-DF2": [3.173]}, "bonds_in_HSE06_Å": {"W–S": [2.4]}, "band_gap_eV": {"HSE06": 2.36, "screened hybrid": 2.93, "r²SCAN+rVV10": 1.97, "rev-vdW-DF2": 1.86, "r²SCAN+rVV10 with spin–orbit coupling": 1.71, "G₀W₀ from r²SCAN, on HSE06's structure": 2.7}, "valence_band_from_the_vacuum_eV": {"HSE06": -6.11, "screened hybrid": -6.43, "r²SCAN+rVV10": -5.95, "rev-vdW-DF2": -5.93, "r²SCAN+rVV10 with spin–orbit coupling": -5.72}, "static_screening_length_in_r²SCAN+rVV10_Å": 37.7, "formation_energy_eV_per_formula_unit": {"HSE06": -2.74, "r²SCAN+rVV10": -2.55, "rev-vdW-DF2": -2.49}}, "formation_energy_when_neutral_eV": {"caution": "Some of these results are doubtful; see the notes after them.", "from fcc Ni and bcc W": {"HSE06": 4.77, "r²SCAN+rVV10": 4.44, "rev-vdW-DF2": 4.35}, "on the two limits": "They are lower bounds, since a guest's own compounds with the host's elements may form first, which can raise them by several eV.", "W-rich, with Ni from fcc Ni": {"HSE06": 4.77, "r²SCAN+rVV10": 4.44, "rev-vdW-DF2": 4.35}, "S-rich, with Ni from fcc Ni": {"HSE06": 2.03, "r²SCAN+rVV10": 1.89, "rev-vdW-DF2": 1.86}, "notes_on_the_results": {"caution": ["At the charge 0, r²SCAN+rVV10 has another shape or spin than HSE06, and rev-vdW-DF2 starts from that."]}}, "charge_with_the_Fermi_level_at_mid_gap": {"HSE06": "0", "screened hybrid": "0", "r²SCAN+rVV10": "0", "rev-vdW-DF2": "0"}, "charges_stable_within_the_gap": {"HSE06": [1, 0, -1], "screened hybrid": [1, 0, -1, -2]}, "charge_transition_levels": [{"transition": "(+1/0)", "from_the_vacuum_eV": {"HSE06": -5.77, "screened hybrid": -5.77, "r²SCAN+rVV10": -5.73, "rev-vdW-DF2": -5.78, "r²SCAN+rVV10 with spin–orbit coupling": -5.71}, "above_the_valence_band_eV": {"HSE06": 0.34, "screened hybrid": 0.66, "r²SCAN+rVV10": 0.22, "rev-vdW-DF2": 0.15, "r²SCAN+rVV10 with spin–orbit coupling": 0.01}, "below_the_conduction_band_eV": {"HSE06": 2.02, "screened hybrid": 2.27, "r²SCAN+rVV10": 1.75, "rev-vdW-DF2": 1.72, "r²SCAN+rVV10 with spin–orbit coupling": 1.7}, "notes_on_the_results": {"caution": ["At the charge +1, r²SCAN+rVV10 has another shape or spin than HSE06, and rev-vdW-DF2 starts from that. At the charge 0, r²SCAN+rVV10 has another shape or spin than HSE06, and rev-vdW-DF2 starts from that."]}}, {"transition": "(0/-1)", "from_the_vacuum_eV": {"HSE06": -4.78, "screened hybrid": -4.77, "r²SCAN+rVV10": -4.59, "rev-vdW-DF2": -4.65, "r²SCAN+rVV10 with spin–orbit coupling": -4.58}, "above_the_valence_band_eV": {"HSE06": 1.34, "screened hybrid": 1.66, "r²SCAN+rVV10": 1.36, "rev-vdW-DF2": 1.28, "r²SCAN+rVV10 with spin–orbit coupling": 1.14}, "below_the_conduction_band_eV": {"HSE06": 1.02, "screened hybrid": 1.27, "r²SCAN+rVV10": 0.61, "rev-vdW-DF2": 0.58, "r²SCAN+rVV10 with spin–orbit coupling": 0.57}, "notes_on_the_results": {"caution": ["At the charge 0, r²SCAN+rVV10 has another shape or spin than HSE06, and rev-vdW-DF2 starts from that. At the charge -1, r²SCAN+rVV10 has another shape or spin than HSE06, and rev-vdW-DF2 starts from that."]}}, {"transition": "(-1/-2)", "from_the_vacuum_eV": {"HSE06": -3.54, "screened hybrid": -3.5, "r²SCAN+rVV10": -3.59, "rev-vdW-DF2": -3.67, "r²SCAN+rVV10 with spin–orbit coupling": -3.59}, "above_the_valence_band_eV": {"HSE06": 2.57, "screened hybrid": 2.93, "r²SCAN+rVV10": 2.36, "rev-vdW-DF2": 2.26, "r²SCAN+rVV10 with spin–orbit coupling": 2.14}, "below_the_conduction_band_eV": {"HSE06": -0.21, "screened hybrid": 0.0, "r²SCAN+rVV10": -0.39, "rev-vdW-DF2": -0.39, "r²SCAN+rVV10 with spin–orbit coupling": -0.42}, "notes_on_the_results": {"caution": ["At the charge -1, r²SCAN+rVV10 has another shape or spin than HSE06, and rev-vdW-DF2 starts from that. At the charge -2, r²SCAN+rVV10 has another shape or spin than HSE06, and rev-vdW-DF2 starts from that."]}}], "agreement_of_the_methods": "HSE06, r²SCAN+rVV10 and rev-vdW-DF2 agree on the sign of the formation energy from the elements, and span 0.42 eV, or 9% of the largest. HSE06, screened hybrid, r²SCAN+rVV10 and rev-vdW-DF2 agree on its charge at mid-gap. From the vacuum, the 4 functionals' (+1/0) levels span 0.05 eV, or 2% of HSE06's gap. From the vacuum, the 4 functionals' (0/-1) levels span 0.19 eV, or 8% of HSE06's gap. From the vacuum, the 4 functionals' (-1/-2) levels span 0.17 eV, or 7% of HSE06's gap.", "states": [{"charge": 1, "method": "HSE06", "net_spin_μB": 3, "structure": "One Ni lies 0.10 Å sideways from a site of W, with 6 S at 2.39 (×2) and 2.42 (×4) Å and 6 W at 3.13 (×2), 3.17 (×2) and 3.30 (×2) Å.", "largest_moments_μB": ["Ni 1.33", "W 0.30", "W 0.30", "S 0.17", "S 0.17", "S 0.17", "S 0.17"], "Bader_charges_e": ["Ni +0.71"], "one_electron_levels_in_the_gap_eV": {"HSE06": ["0.23: up, filled, 61% on W, 35% on S", "0.96: up, empty, 55% on W, 39% on S, 6% on Ni", "1.11: up, empty, 59% on W, 35% on S, 6% on Ni", "1.16: down, empty, 53% on W, 36% on S, 11% on Ni", "1.22: down, empty, 47% on W, 40% on S, 14% on Ni", "1.42: down, empty, 60% on W, 34% on S, 6% on Ni", "2.07: down, empty, 48% on Ni, 48% on S, 5% on W", "2.36: down, empty, 52% on Ni, 42% on S, 6% on W"], "r²SCAN+rVV10 with spin–orbit coupling": ["0.11: filled", "0.46 (×2): empty", "0.67: empty", "0.72: empty", "0.76: empty", "0.84: empty", "0.95: empty"]}, "charge_correction_eV": 0.75, "nearest_atoms": ["Ni 0.00 0.00 0.00", "S -1.57 -1.03 1.52", "S -1.57 -1.03 -1.52", "S 1.57 -1.03 1.52", "S 1.57 -1.03 -1.52", "S 0.00 1.82 1.55", "S 0.00 1.82 -1.55", "W 1.56 2.71 0.00", "W -1.56 2.71 0.00", "W -3.17 -0.16 0.00", "W 3.17 -0.16 0.00", "W -1.59 -2.89 0.00", "W 1.59 -2.89 0.00"], "next_states_found": [{"higher_by_eV": {"HSE06": 0.01}, "net_spin_μB": 1, "structure": "One Ni lies 0.20 Å along the normal and 0.51 Å sideways from a site of W, with 5 S at 2.21 (×2), 2.23 (×2) and 2.48 Å and 4 W at 2.78, 2.81, 3.19 and 3.30 Å. From it, that site's other neighbours are 1 S at 3.23 Å."}, {"higher_by_eV": {"HSE06": 0.12}, "net_spin_μB": 1, "structure": "One Ni lies 0.15 Å sideways from a site of W, with 6 S at 2.38 (×2) and 2.42 (×4) Å and 6 W at 3.10 (×2), 3.17 (×2) and 3.34 (×2) Å. Its moments are opposed (a broken-symmetry state), so this isn't a true gap between multiplets."}]}, {"charge": 0, "method": "HSE06", "net_spin_μB": 4, "structure": "One Ni lies 0.10 Å sideways from a site of W, with 6 S at 2.40 (×4) and 2.43 (×2) Å and 6 W at 3.09 (×2), 3.23 (×2) and 3.27 (×2) Å.", "largest_moments_μB": ["Ni 1.43", "W 0.32", "W 0.32", "W 0.27", "W 0.27", "S 0.24", "S 0.24"], "Bader_charges_e": ["Ni +0.74"], "one_electron_levels_in_the_gap_eV": {"HSE06": ["0.38: up, filled, 58% on W, 37% on S, 5% on Ni", "0.46: up, filled, 58% on W, 37% on S, 5% on Ni", "1.25: up, empty, 56% on W, 38% on S, 6% on Ni", "1.48: down, empty, 55% on W, 36% on S, 10% on Ni", "1.52: down, empty, 46% on W, 39% on S, 14% on Ni", "1.70: down, empty, 59% on W, 35% on S, 7% on Ni"], "r²SCAN+rVV10 with spin–orbit coupling": ["0.30 (×2): filled", "0.84 (×2): empty", "0.92 (×2): empty", "1.13 (×2): empty"]}, "nearest_atoms": ["Ni 0.00 0.00 0.00", "S 1.64 -0.94 -1.52", "S 1.64 -0.95 1.52", "S 0.11 1.83 1.54", "S -1.53 -1.02 1.54", "S 0.11 1.83 -1.54", "S -1.53 -1.02 -1.54", "W -1.44 2.74 0.00", "W -3.09 -0.12 0.00", "W 1.67 -2.81 0.00", "W 3.27 -0.05 0.00", "W 1.70 2.75 0.00", "W -1.53 -2.85 0.00"], "next_states_found": [{"higher_by_eV": {"HSE06": 0.03}, "net_spin_μB": 0, "structure": "One Ni lies 0.20 Å along the normal and 0.55 Å sideways from a site of W, with 5 S at 2.21 (×4) and 2.47 Å and 4 W at 2.77 (×2) and 3.27 (×2) Å. From it, that site's other neighbours are 1 S at 3.23 Å. Its moments are opposed (a broken-symmetry state), so this isn't a true gap between multiplets."}, {"higher_by_eV": {"HSE06": 0.07}, "net_spin_μB": 2, "structure": "One Ni lies 0.20 Å along the normal and 0.52 Å sideways from a site of W, with 5 S at 2.20 (×2), 2.22 (×2) and 2.47 Å and 4 W at 2.78 (×2) and 3.27 (×2) Å. From it, that site's other neighbours are 1 S at 3.21 Å."}]}, {"charge": -1, "method": "HSE06", "net_spin_μB": 5, "structure": "One Ni lies on a site of W, with 6 S at 2.40 Å and 6 W at 3.20 Å.", "largest_moments_μB": ["Ni 1.56", "W 0.29", "W 0.29", "W 0.29", "W 0.29", "W 0.29", "W 0.29"], "Bader_charges_e": ["Ni +0.79"], "one_electron_levels_in_the_gap_eV": {"HSE06": ["0.03 (×2): up, filled, 82% on S, 13% on Ni, 5% on W", "0.60 (×2): up, filled, 54% on W, 40% on S, 5% on Ni", "0.75: up, filled, 59% on W, 35% on S, 5% on Ni", "1.82 (×2): down, empty, 50% on W, 38% on S, 12% on Ni", "1.90: down, empty, 62% on W, 32% on S, 6% on Ni"], "r²SCAN+rVV10 with spin–orbit coupling": ["0.09: filled", "0.21: filled", "0.43: filled", "0.66: filled", "0.70: filled", "1.04: empty", "1.11: empty", "1.17: empty", "1.35 (×2): empty"]}, "charge_correction_eV": 0.81, "nearest_atoms": ["Ni 0.00 0.00 0.00", "S 0.00 1.85 1.53", "S 0.00 1.85 -1.53", "S 1.60 -0.92 1.53", "S -1.60 -0.92 1.53", "S -1.60 -0.92 -1.53", "S 1.60 -0.92 -1.53", "W -1.58 2.78 0.00", "W 1.62 -2.76 0.00", "W 3.20 -0.02 0.00", "W 1.58 2.78 0.00", "W -1.62 -2.76 0.00", "W -3.20 -0.02 0.00"], "next_states_found": [{"higher_by_eV": {"HSE06": 0.08}, "net_spin_μB": 3, "structure": "One Ni lies 0.28 Å along the normal and 0.37 Å sideways from a site of W, with 5 S at 2.29 (×2), 2.37 and 2.40 (×2) Å and 4 W at 2.88 (×2) and 3.26 (×2) Å. From it, that site's other neighbours are 1 S at 3.13 Å."}, {"higher_by_eV": {"HSE06": 0.14}, "net_spin_μB": 1, "structure": "One Ni lies 0.28 Å along the normal and 0.42 Å sideways from a site of W, with 5 S at 2.27 (×2), 2.35, 2.37 and 2.42 Å and 4 W at 2.85, 2.87, 3.24 and 3.28 Å. From it, that site's other neighbours are 1 S at 3.16 Å. Its moments are opposed (a broken-symmetry state), so this isn't a true gap between multiplets."}]}, {"charge": -2, "method": "HSE06", "net_spin_μB": 4, "structure": "One Ni lies 0.28 Å along the normal and 0.35 Å sideways from a site of W, with 5 S at 2.28 (×2), 2.38 and 2.40 (×2) Å and 4 W at 2.91 (×2) and 3.24 (×2) Å. From it, that site's other neighbours are 1 S at 3.12 Å.", "largest_moments_μB": ["Ni 1.44", "W 0.35", "W 0.35", "W 0.30", "W 0.30", "S 0.16", "S 0.16"], "Bader_charges_e": ["Ni +0.75"], "one_electron_levels_in_the_gap_eV": {"HSE06": ["0.28: up, filled, 83% on S, 10% on W, 7% on Ni", "0.51: up, filled, 73% on S, 17% on Ni, 10% on W", "0.80: up, filled, 52% on W, 44% on S", "0.95: up, filled, 52% on W, 42% on S, 6% on Ni", "1.14: up, filled, 56% on W, 37% on S, 7% on Ni", "0.68: down, filled, 63% on S, 26% on W, 12% on Ni", "1.93: down, empty, 55% on W, 39% on S, 6% on Ni", "2.08: down, empty, 62% on W, 33% on S, 5% on Ni"], "r²SCAN+rVV10 with spin–orbit coupling": ["0.41 (×2): filled", "0.68 (×2): filled", "0.98 (×2): filled", "1.33 (×2): empty", "1.56 (×2): empty"]}, "charge_correction_eV": 3.23, "nearest_atoms": ["Ni 0.00 0.00 0.31", "S -1.85 -1.07 1.37", "S -0.32 1.79 1.69", "S 1.39 -1.17 1.69", "S -0.31 1.63 -1.42", "S 1.26 -1.08 -1.42", "S -2.05 -1.18 -1.72", "W 2.90 -0.17 0.09", "W 1.30 2.59 0.09", "W 1.34 -2.93 0.03", "W -1.87 2.63 0.03", "W -3.52 -0.22 -0.10", "W -1.95 -2.93 -0.10", "S 2.88 1.66 1.63"], "next_states_found": [{"higher_by_eV": {"HSE06": 0.06}, "net_spin_μB": 2, "structure": "One Ni lies 0.27 Å along the normal and 0.41 Å sideways from a site of W, with 5 S at 2.28, 2.30, 2.38, 2.40 and 2.42 Å and 4 W at 2.85, 2.88, 3.21 and 3.28 Å. From it, that site's other neighbours are 1 S at 3.15 Å. Its moments are opposed (a broken-symmetry state), so this isn't a true gap between multiplets."}, {"higher_by_eV": {"HSE06": 0.08}, "net_spin_μB": 4, "structure": "One Ni lies 0.13 Å sideways from a site of W, with 6 S at 2.37 (×2) and 2.41 (×4) Å and 6 W at 3.11 (×2), 3.18 (×2) and 3.33 (×2) Å."}]}], "lowest_neutral_shapes_of_the_search": [{"method": "r²SCAN+rVV10, roughly, in the small cell", "above_the_lowest_eV": 0.0, "net_spin_μB": 0, "structure": "One Ni lies 0.24 Å along the normal and 0.54 Å sideways from a site of W, with 5 S at 2.21 (×4) and 2.41 Å and 4 W at 2.77 (×2) and 3.29 (×2) Å. From it, that site's other neighbours are 1 S at 3.26 Å."}, {"method": "r²SCAN+rVV10, roughly, in the small cell", "above_the_lowest_eV": 0.17, "net_spin_μB": 4, "structure": "One Ni lies 0.12 Å sideways from a site of W, with 6 S at 2.38 (×4) and 2.44 (×2) Å and 6 W at 3.08 (×2), 3.23 (×2) and 3.29 (×2) Å."}, {"method": "r²SCAN+rVV10, roughly, in the small cell", "above_the_lowest_eV": 0.58, "net_spin_μB": 0, "structure": "One Ni lies 0.44 Å along the normal and 0.06 Å sideways from a site of W, with 3 S at 2.17 (×2) and 2.19 Å and 6 W at 3.16 (×2), 3.20, 3.22 and 3.26 (×2) Å. From it, that site's other neighbours are 3 S at 2.76, 2.78 and 2.87 Å."}], "run_times": ["r²SCAN+rVV10 single point in our DFT code (48 atoms): 13 s on 4 vCPUs (AMD EPYC).", "r²SCAN+rVV10 rough relaxations of the search, up to eight in turn, in our DFT code, 23 runs (48 atoms): 52 to 2,604 s each on 4 vCPUs (AMD EPYC, Intel Xeon).", "relaxations with a learned potential, and not DFT (48 atoms): 8 s on one shared H100.", "relaxations with the learned potential PET-MAD, and not DFT (48 atoms): 90 s on 16 vCPUs (AMD EPYC).", "r²SCAN+rVV10 single point in our DFT code, 7 runs (108 atoms): 21 to 87 s each on 16 vCPUs (AMD EPYC).", "r²SCAN+rVV10 relaxation in our DFT code, 23 runs (108 atoms): 57 to 220 s each on 16 vCPUs (AMD EPYC, Intel Xeon).", "HSE06 single point in our DFT code (108 atoms): 15 s on one H200.", "HSE06 relaxation in our DFT code, 13 runs (108 atoms): 13 to 27 s each on one H200.", "HSE06 relaxation in our DFT code, 12 runs (108 atoms): 293 to 872 s each on 16 vCPUs (AMD EPYC, Intel Xeon).", "HSE06 search for a lower electronic state in our DFT code, 5 runs (108 atoms): 37 to 42 s each on one H200.", "HSE06 search for a lower electronic state in our DFT code, 6 runs (108 atoms): 42 to 73 s each on one H100.", "r²SCAN+rVV10 search for a lower electronic state in our DFT code, 7 runs (108 atoms): 292 to 750 s each on 16 vCPUs (AMD EPYC, Intel Xeon).", "screened hybrid single point in our DFT code (108 atoms): 20 s on one H200.", "screened hybrid single point with a search for a lower electronic state in our DFT code, 5 runs (108 atoms): 66 to 154 s each on one H200.", "rev-vdW-DF2 single point in our DFT code (108 atoms): 19 s on 16 vCPUs (AMD EPYC).", "rev-vdW-DF2 relaxation with a search for a lower electronic state in our DFT code, 5 runs (108 atoms): 58 to 206 s each on 16 vCPUs (AMD EPYC).", "r²SCAN+rVV10 spin–orbit single point in our DFT code (108 atoms): 9 s on one H200.", "r²SCAN+rVV10 spin–orbit single point with a search for a lower electronic state in our DFT code, 4 runs (108 atoms): 15 to 28 s each on one H200.", "r²SCAN+rVV10 spin–orbit single point with a search for a lower electronic state in our DFT code (108 atoms): 37 s on one H100."]}